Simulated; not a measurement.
{"formula": "Ag12Al3Sn", "space_group": "P4/mmm", "property": "electric field gradients and quadrupole couplings", "method": {"name": "r²SCAN", "program": "dft", "known_error": "In our tests on 74 crystals, 83 quadrupole couplings of various elements lay typically 10% from the measured ones, and within 25% four times in five, though small ones can be far off."}, "notes": ["Spin–orbit coupling is left out, which can move the gradients at and beside Sn. In our tests it moved some heavy elements' by next to nothing, and Bi's in Bi₂Se₃ by over half.", "The remaining notes are on the crystal's structure and ground state.", "r²SCAN puts grey tin, the reference for Sn, about 0.1 eV per atom too far below white tin, the metal (against the real difference in Mehl et al., arXiv:2010.07168). So a metal's formation energy can be about 0.1 eV too high for each Sn atom, as our fit to measured intermetallics also finds, with a wide scatter. That changes its energy above the hull only where elemental Sn is a competing phase."], "caution": "Some of these results are doubtful; see the notes after them.", "values": {"sites": null}, "structure": {"cell": {"a": 4.098, "c": 16.393}, "sites": [["Ag", "1a", 0, 0, 0], ["Ag", "1b", 0, 0, 0.5], ["Ag", "2g", 0, 0, 0.2437], ["Ag", "4i", 0, 0.5, 0.1217], ["Ag", "4i", 0, 0.5, 0.3652], ["Al", "1c", 0.5, 0.5, 0], ["Al", "2h", 0.5, 0.5, 0.2439], ["Sn", "1d", 0.5, 0.5, 0.5]], "relaxed_in": "r²SCAN", "starting_structure": "a calculated one from the Alexandria database"}, "ground_state": {"method": "r²SCAN", "program": "dft", "energy_above_hull_meV_per_atom": 58, "magnetic_order": "none"}, "notes_on_the_results": {"notes": ["The gradients are for atoms at rest. Vzz is the tensor's principal value of largest size, in 10²¹ V/m², and η its asymmetry. C_Q is the size of eQVzz/h, for ²⁷Al, which has spin 5/2 and Q = +146.6 mb (Stone, IAEA, INDC(NDS)-0833, 2021). A site's number counts its element's sites in the structure's order. None is given as a value, since a gradient at Al didn't settle.", "The gradient at Al1 didn't settle, since its Vzz of about −0.02 changes by 0.06 on a coarser mesh of k-points.", "The gradient at Al2 didn't settle, since its Vzz of about −0.20 changes by 0.05 on a coarser mesh of k-points.", "Vzz at other sites: Ag1 −3.04, Ag2 −1.61, Ag3 −3.48, Ag4 −3.13, Ag5 −2.98, Sn +2.07. Vzz at Sn is unsure, since it changes much with the k-points.", "At another element's site that isn't called unsure, a coarser mesh of k-points may change the gradient by up to a quarter, or by 0.04 × 10²¹ V/m² where it is small."]}, "run_times": {"this_property": ["r²SCAN single point with electric field gradients (16 atoms, 676 k-points): 22 s on 16 vCPUs (Intel Xeon).", "r²SCAN single point with electric field gradients (16 atoms, 324 k-points): 48 s on 4 vCPUs (Intel Xeon).", "Together these used 9.1 vCPU-minutes."]}}